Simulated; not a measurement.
{"formula": "CsCrUS4", "space_group": "P-1", "property": "magnetic ordering temperature, exchange couplings and magnons", "method": {"name": "r²SCAN linear response, with a classical Monte Carlo", "program": "The DFT code and UppASD 6.0.2", "known_error": "On insulators it came within a fifth of the measured ordering temperature for 10 of 16 in our first test, but within a quarter for only 3 of 11 in a second, where it gave 0.5 to 5 times the measured one."}, "notes": ["These values belong to the calculated collinear order, which may well not be the real one, and another order would have others.", "The spins are turned slightly, with all the electrons free to relax, and the energy is mapped on E = −Σ J e·e over pairs of unit vectors, so a positive J favours parallel spins.", "The response is on a k-mesh of 40 points, with 292 empty bands and a smearing of 0.05 eV.", "The Curie–Weiss temperature is much rougher than an ordering temperature, and can have the wrong sign where couplings compete.", "For Cr, Mn, Fe and Ni, r²SCAN's couplings are about 1.1 to 1.7 times too strong (judging by Alaei et al., arXiv:2504.15764). Classical spins order too low, which partly hides that in the temperature.", "The remaining notes are on the crystal's structure and ground state.", "A partly filled 5f shell has several states in r²SCAN, and a calculation can end in one that is up to 0.1 eV per atom above the lowest, with another gap and another ranking of the magnetic orders. An order of the 5f electrons can distort a crystal far more here than it really does: in our tests it strained a cubic one by 3.5%.", "The ground state's moments on uranium are the spins alone, without the orbital moments that spin–orbit coupling brings. The real moments on uranium, and their order, may be quite different, or they may vanish.", "r²SCAN puts the filled 5f levels of uranium too high and the empty ones too low, so the real gap may be much wider than r²SCAN's.", "r²SCAN+rVV10 can choose the wrong magnetic order, or give one to a crystal that really has none."], "caution": "Some of these results are doubtful; see the notes after them.", "structure": {"cell": {"a": 6.596, "b": 6.659, "c": 9.334, "alpha": 70.88, "beta": 88.08, "gamma": 79.87}, "sites": [["Cs", "2i", 0.2443, 0.258, 0.4481], ["Cr", "2i", 0.2874, 0.7596, 0.8432], ["U", "2i", 0.2023, 0.2313, 0.9512], ["S", "2i", 0.0027, 0.0171, 0.8014], ["S", "2i", 0.2231, 0.5432, 0.0749], ["S", "2i", 0.2627, 0.5508, 0.7003], ["S", "2i", 0.4997, 0.001, 0.1826]], "relaxed_in": "r²SCAN+rVV10", "starting_structure": "a calculated one from the Alexandria database"}, "values": {"curie_temperature_K": null}, "ground_state": {"method": "r²SCAN+rVV10", "program": "dft", "energy_above_hull_meV_per_atom": 107, "magnetic_order": "ferromagnetic", "kind_of_order_is_decided_in_this_method": false}, "notes_on_the_results": {"notes": ["Because of the f moments of U, none of the figures below is given as a value.", "In this calculation it is an insulator, with a gap of 0.43 eV. That is judged on a k-mesh, between whose points so narrow a gap may close. Its spins are Cr 2.88 and U 2.11 μB, with what they induce around them. Spin–orbit coupling is left out, and the functional describes the f moments of U badly, so what follows may be far from the truth.", "The chief couplings in meV, each with the first atom's number of such neighbours: Cr–U +67.6 (1 at 3.47 Å), +29.0 (1 at 3.55 Å), +7.6 (1 at 3.70 Å), +8.9 (1 at 3.95 Å); U–U +3.2 (1 at 4.28 Å), +2.9 (1 at 4.40 Å); Cr–Cr +0.11 (1 at 7.04 Å).", "All of one atom's couplings add up to: Cr +123, U +125 meV. The model fades them out between 7 and 14 Å, and each sum is of the faded ones, though the chief couplings are given whole.", "In the model this order is stable against every small turn, so no spiral, canting or other order lies lower.", "In a classical Monte Carlo (UppASD) it orders at 166 K, against 480 K in mean field. In one direction its order has next to no stiffness, since its layers or chains are hardly coupled or since couplings cancel, and a lone layer or chain of such spins never quite orders. So the Monte Carlo's figure is only an estimate: the temperature at which the order spreads across the finite sample that was simulated, or across one of its layers. Whether and where the real crystal orders would depend on its anisotropy and on quantum fluctuations, which are left out. The Curie–Weiss temperature is +458 K for these classical spins.", "Magnons, by UppASD's linear spin-wave theory without anisotropy: their band is 188 meV wide, and the stiffness D of ħω = Dq² is 58 meV Å², the geometric mean of three principal values that run from 3.2 to 440. That is an exchange stiffness A of 0.61 pJ/m.", "With the same couplings, quantum spins that all had one S would have mean-field and Curie–Weiss temperatures (S + 1)/S times as large as these classical ones. But the model's moments differ in size, and if the real spins do too, no such factor holds.", "The remaining notes are on the crystal's structure and ground state.", "The crystal's relaxation began in space group P2_1/m with 14 atoms in the primitive cell, and didn't keep that symmetry.", "The magnetic order is undecided, since an order that lay near or below parallel spins in rougher runs has no final run on this structure."]}, "run_times": {"this_property": ["r²SCAN single point (28 atoms, 24 k-points, spin-polarised, light settings): 22 s on 16 vCPUs (Intel Xeon).", "r²SCAN single point with exchange couplings (28 atoms, 40 k-points, spin-polarised): 50 min on 32 vCPUs (Intel Xeon).", "UppASD, classical Heisenberg Monte Carlo temperature scan with the model's ground state and spin waves (8 spins and 502 couplings per cell, supercells of some thousands of spins): 38 s on 16 vCPUs (AMD EPYC).", "Together these used 27 vCPU-hours."]}}